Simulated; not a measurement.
{"formula": "Pd3Bi", "space_group": "Pmmn", "property": "plasma frequency and Fermi velocity", "method": {"name": "r²SCAN", "program": "The DFT code and BoltzTraP2 26.3.1", "known_error": "In our tests on 28 metals, its plasma frequencies missed the measured ones by 13% in the median and were mostly too high, most of all in the magnets Fe and FeSn, at 1.7 and 2.6 times the measured."}, "notes": ["BoltzTraP2 interpolated the bands from 630 irreducible k-points. The sums over the Fermi surface are at 300 K, without spin–orbit coupling. The plasma frequency is Drude's, unscreened. All electrons are taken to have one mean free path λ, which isn't calculated. Correlations that make electrons heavier are left out."], "structure": {"origin_choice": 2, "cell": {"a": 4.74, "b": 5.792, "c": 5.034}, "sites": [["Pd", "2a", 0.25, 0.25, 0.1826], ["Pd", "4e", 0.25, 0.0005, 0.6719], ["Bi", "2b", 0.25, 0.75, 0.1805]], "relaxed_in": "r²SCAN", "starting_structure": "a calculated one from the Open Quantum Materials Database"}, "values": {"plasma_frequency_eV": 4.71, "rms_fermi_velocity_1e5_m_per_s": 5.49, "resistivity_times_mean_free_path_1e-16_ohm_m2": 13.5, "lowest_plasma_frequency_eV": 3.71, "highest_plasma_frequency_eV": 5.44, "resistivity_times_mean_free_path_along_best_axis_1e-16_ohm_m2": 10.1, "resistivity_times_mean_free_path_along_worst_axis_1e-16_ohm_m2": 20.1}, "ground_state": {"method": "r²SCAN", "program": "dft", "energy_above_hull_meV_per_atom": 0, "magnetic_order": "none"}, "notes_on_the_results": {"notes": ["The plasma frequency is 5.44 eV along a, 4.83 along c and 3.71 along b, with a root mean square of 4.71. On their own k-mesh, these sums have 0.49 states per eV and atom at the Fermi level.", "The resistivity times λ is 10.1 × 10⁻¹⁶ Ω m² along a, 13.4 along c and 20.1 along b, with a harmonic mean of 13.5."]}, "run_times": {"this_property": ["r²SCAN single point with band energies (8 atoms, 336 k-points, bands at 108 k-points): 25 s on 4 vCPUs (AMD EPYC).", "r²SCAN single point with band energies, 4 runs (8 atoms, 336 k-points): from 9 s (bands at 250 k-points) to 20 s (bands at 320 k-points) on 16 vCPUs (AMD EPYC), summing to 56 s.", "BoltzTraP2, band interpolation and Boltzmann transport, 3 runs (8 atoms, 6 bands): from 6 s (250 irreducible k-points) to 7 s (108 irreducible k-points) on 4 vCPUs (AMD EPYC), summing to 19 s.", "Together these used 18 vCPU-minutes."]}}